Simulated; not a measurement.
{"formula": "W7Mo", "space_group": "R-3m", "property": "phonon spectrum", "method": {"name": "harmonic phonons by finite displacements in r²SCAN", "program": "The DFT code for the forces and phonopy 4.13 for the interpolation, with our own scripts for the force constants and sums", "known_error": "In our tests on crystals that r²SCAN makes metals without moments, the entropy at 298 K was typically 2% from the measured one and at worst 13% too low (13 crystals), the highest optical frequency at Γ, without any longitudinal shift, typically 4% and at worst 14% (14), and the zone's boundary wasn't tested."}, "notes": ["The force constants are from frozen waves at 4 distinct wavevectors, on a superlattice that is at least 12 Å across.", "The electrons are smeared by 0.15 eV, which weakens any anomaly that comes from the Fermi surface.", "The sums over the modes are given whether or not the crystal survives to each temperature, and leave out anharmonicity, thermal expansion and the electrons' part.", "The k-points can move a metal's low modes far: in our tests a denser mesh raised one by half in one metal, and made a large imaginary one real in another.", "An instability that the Fermi surface causes between the calculated wavevectors could be missed, as could a weak one to a uniform strain.", "The Debye temperature is that of a Debye spectrum with the same mean frequency, and can lie far from the usual one, which rests on the sound waves.", "The dispersion's lines are in the reciprocal axes of the conventional cell, and run from Γ up to the wave that doubles the primitive cell. A point with * is interpolated, which is least sure for the lowest branches, and can make a real mode imaginary.", "Wavevectors q are in the reciprocal axes of the conventional cell.", "The values leave out spin–orbit coupling."], "values": {"has_imaginary_modes": false, "highest_frequency_cm-1": 254, "optical_frequencies_at_gamma_cm-1": [126, 126, 131, 131, 131, 131, 133, 133, 133, 133, 134, 134, 137, 139, 139, 140, 141, 141, 153, 157, 157, 161, 161, 166, 178, 179, 179, 187, 187, 187, 190, 191, 191, 208, 210, 210, 214, 214, 222, 225, 240, 240, 249, 249, 254], "frequencies_at_zone_boundary_cm-1": {"q = (1/2, 0, 1/2)": [73, 73, 77, 77, 130, 133, 139, 139, 142, 142, 144, 144, 145, 146, 150, 150, 150, 150, 150, 153, 158, 159, 160, 160, 161, 161, 166, 169, 173, 173, 176, 181, 186, 193, 202, 202, 204, 205, 206, 207, 207, 207, 221, 236, 237, 238, 241, 245], "q = (0, 1/2, 1)": [100, 100, 103, 104, 107, 107, 109, 109, 148, 149, 150, 151, 153, 153, 154, 154, 156, 157, 161, 163, 164, 165, 165, 167, 168, 168, 169, 169, 176, 178, 180, 185, 187, 191, 194, 197, 199, 199, 199, 201, 202, 205, 217, 231, 233, 235, 238, 242], "q = (0, 0, 3/2)": [127, 127, 128, 128, 128, 129, 129, 129, 129, 129, 129, 135, 135, 138, 138, 144, 173, 174, 175, 176, 176, 176, 177, 178, 178, 178, 180, 183, 183, 184, 184, 187, 192, 192, 193, 193, 193, 193, 193, 193, 193, 193, 219, 228, 228, 238, 238, 240]}, "dispersion_cm-1": {"(ζ, 0, 0)": {"ζ = 0": [0, 0, 0, 126, 126, 131, 131, 131, 131, 133, 133, 133, 133, 134, 134, 137, 139, 139, 140, 141, 141, 153, 157, 157, 161, 161, 166, 178, 179, 179, 187, 187, 187, 190, 191, 191, 208, 210, 210, 214, 214, 222, 225, 240, 240, 249, 249, 254], "ζ = 3/4*": [92, 94, 94, 98, 127, 128, 130, 133, 136, 139, 139, 141, 149, 152, 152, 156, 156, 159, 160, 161, 165, 165, 169, 169, 171, 172, 174, 175, 176, 179, 182, 184, 186, 190, 191, 193, 197, 198, 199, 204, 205, 209, 218, 231, 231, 239, 242, 243], "ζ = 3/2": [100, 100, 103, 104, 107, 107, 109, 109, 148, 149, 150, 151, 153, 153, 154, 154, 156, 157, 161, 163, 164, 165, 165, 167, 168, 168, 169, 169, 176, 178, 180, 185, 187, 191, 194, 197, 199, 199, 199, 201, 202, 205, 217, 231, 233, 235, 238, 242]}, "(ζ, ζ, 0)": {"ζ = 0": [0, 0, 0, 126, 126, 131, 131, 131, 131, 133, 133, 133, 133, 134, 134, 137, 139, 139, 140, 141, 141, 153, 157, 157, 161, 161, 166, 178, 179, 179, 187, 187, 187, 190, 191, 191, 208, 210, 210, 214, 214, 222, 225, 240, 240, 249, 249, 254], "ζ = 1/3*": [66, 75, 109, 109, 111, 111, 123, 129, 131, 145, 145, 146, 151, 151, 152, 152, 154, 155, 159, 160, 161, 162, 163, 166, 169, 170, 170, 171, 171, 175, 179, 180, 185, 191, 195, 195, 199, 201, 202, 204, 205, 209, 218, 233, 237, 237, 240, 246], "ζ = 1/2": [100, 100, 103, 104, 107, 107, 109, 109, 148, 149, 150, 151, 153, 153, 154, 154, 156, 157, 161, 163, 164, 165, 165, 167, 168, 168, 169, 169, 176, 178, 180, 185, 187, 191, 194, 197, 199, 199, 199, 201, 202, 205, 217, 231, 233, 235, 238, 242]}, "(0, 0, ζ)": {"ζ = 0": [0, 0, 0, 126, 126, 131, 131, 131, 131, 133, 133, 133, 133, 134, 134, 137, 139, 139, 140, 141, 141, 153, 157, 157, 161, 161, 166, 178, 179, 179, 187, 187, 187, 190, 191, 191, 208, 210, 210, 214, 214, 222, 225, 240, 240, 249, 249, 254], "ζ = 3/4*": [70, 70, 114, 117, 117, 125, 125, 127, 127, 139, 139, 140, 143, 149, 149, 149, 155, 155, 159, 159, 162, 162, 164, 164, 172, 173, 173, 178, 178, 179, 183, 185, 185, 190, 190, 191, 201, 201, 201, 209, 209, 214, 222, 231, 231, 244, 244, 244], "ζ = 3/2": [127, 127, 128, 128, 128, 129, 129, 129, 129, 129, 129, 135, 135, 138, 138, 144, 173, 174, 175, 176, 176, 176, 177, 178, 178, 178, 180, 183, 183, 184, 184, 187, 192, 192, 193, 193, 193, 193, 193, 193, 193, 193, 219, 228, 228, 238, 238, 240]}}, "density_of_states": {"bin_width_cm-1": 20, "percent_of_modes": [0, 0, 1, 2, 3, 5, 11, 21, 20, 15, 11, 7, 4]}, "mean_frequency_cm-1": 168, "mean_frequency_by_element_cm-1": {"W": 161, "Mo": 217}, "debye_temperature_of_the_mean_frequency_K": 323, "widest_gap_cm-1": 0, "zero_point_energy_meV_per_atom": 31.3, "vibrational_free_energy_meV_per_atom": {"50 K": 31, "100 K": 28, "200 K": 11, "298 K": -17, "600 K": -145, "1000 K": -375}, "vibrational_entropy_J_per_K_mol_atoms": {"50 K": 1.9, "100 K": 9.3, "200 K": 22.6, "298 K": 31.8, "600 K": 48.7, "1000 K": 61.3}, "isochoric_heat_capacity_J_per_K_mol_atoms": {"50 K": 5.6, "100 K": 15.6, "200 K": 22.0, "298 K": 23.6, "600 K": 24.6, "1000 K": 24.8}, "isochoric_specific_heat_at_298_K_J_per_g_K": 0.136, "mean_on_site_force_constant_N_per_m": {"W": 296, "Mo": 275}, "rms_displacement_along_one_axis_at_298_K_Å": {"W": 0.046, "Mo": 0.048}, "rms_displacement_along_one_axis_at_0_K_Å": {"W": 0.025, "Mo": 0.029}, "rms_displacement_by_axis_at_298_K_Å": {"W": {"c": 0.047, "perpendicular to c": 0.046}, "Mo": {"c": 0.049, "perpendicular to c": 0.048}}}, "structure": {"cell": {"a": 8.956, "c": 10.97}, "sites": [["W", "6c", 0, 0, 0.1251], ["W", "18h", 0.1666, 0.8334, 0.4583], ["W", "18h", 0.1666, 0.8334, 0.7083], ["Mo", "6c", 0, 0, 0.3751]], "relaxed_in": "r²SCAN", "starting_structure": "a calculated one from the Alexandria database"}, "ground_state": {"method": "r²SCAN", "program": "dft", "energy_above_hull_meV_per_atom": 0, "magnetic_order": "none"}, "notes_on_the_results": {"notes": ["The zone's boundary is listed only where a wave doubles the cell. The softest mode there has 98% of its kinetic energy on W, and moves the atoms mostly perpendicular to c. W moves furthest.", "The spectrum has no gap wider than 6 cm⁻¹."]}, "run_times": {"this_property": ["r²SCAN single point, 47 runs: from 11 s (16 atoms, 432 k-points) to 6.5 min (32 atoms, 216 k-points) on 16 vCPUs, summing to 1.8 h.", "phonopy, phonon spectrum and thermal properties from given force constants (16 atoms): 2 s on 4 vCPUs (Intel Xeon).", "phonopy, phonon density of states from given force constants (16 atoms): 2 s on 4 vCPUs (Intel Xeon).", "phonopy, phonon dispersion from given force constants (16 atoms): 2 s on 4 vCPUs (Intel Xeon).", "Together these used 29 vCPU-hours."]}}